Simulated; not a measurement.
{"formula": "K2TlCeCl6", "space_group": "P2_1/c", "property": "Bader charges", "method": {"name": "r²SCAN+U (U = 1 eV on Ce), with Bader's analysis of the density", "program": "our DFT code", "known_error": "In our tests on over 100 crystals, our DFT code's and VASP's mean charges of an element differed by 0.01 e in the median, and by about 0.3 e at most, in perchlorates, where our DFT code's match a calculation with all the electrons."}, "notes": ["A Bader charge is not an oxidation state: in a salt it's usually smaller, and in an alloy it also counts how the atoms share the space.", "Our own script averages the atoms' charges, and gives any maximum of the density on a bond between two like atoms of a non-metal or metalloid to those atoms.", "The values leave out spin–orbit coupling.", "The remaining notes are on the crystal's structure and ground state.", "In our tests on UO₂, CeO₂ and CeF₃, the gap in r²SCAN+U was about 1 to 3 eV too narrow (against the measured gaps in Chen and Kaltsoyannis, J. Phys. Chem. C 126, 11426, 2022; Lukens et al., Chemical Science, 2023; and Itoh et al., Journal of Luminescence, 2009).", "r²SCAN+U can choose the wrong magnetic order, or give one to a crystal that really has none."], "caution": "The crystal's structure or ground state is in some doubt; see the notes after the results.", "structure": {"cell": {"a": 7.524, "b": 8.154, "c": 12.746, "beta": 122.44}, "sites": [["K", "4e", 0.2043, 0.0799, 0.7368], ["Tl", "2a", 0, 0, 0], ["Ce", "2d", 0.5, 0, 0.5], ["Cl", "4e", 0.1443, 0.1723, 0.444], ["Cl", "4e", 0.2487, 0.7207, 0.4114], ["Cl", "4e", 0.4144, 0.0748, 0.2655]], "relaxed_in": "r²SCAN+U (U = 1 eV on Ce)", "starting_structure": "a calculated one from the Alexandria database"}, "values": {"mean_charges_e": {"K": 0.88, "Tl": 0.76, "Ce": 2.09, "Cl": -0.77}, "mean_basin_volumes_Å3": {"K": 22.6, "Tl": 32.8, "Ce": 20.0, "Cl": 37.3}}, "ground_state": {"method": "r²SCAN+U", "program": "our DFT code", "energy_above_hull_meV_per_atom": 34, "magnetic_order": "ferromagnetic", "kind_of_order_is_decided_in_this_method": false}, "notes_on_the_results": {"notes": ["The basins leave out 2% of the cell, where the density is under 0.001 electrons per bohr³.", "The remaining notes are on the crystal's structure and ground state.", "The magnetic order is undecided, since the lowest states are too close to rank with confidence. The spins lie 7.5 Å or more apart and hardly couple, so they would be paramagnetic at all but the lowest temperatures."]}, "run_times": {"this_property": ["Our DFT code, r²SCAN+U single point with Bader charges (20 atoms, 60 k-points, spin-polarised): 85 s on 16 vCPUs (Intel Xeon)."]}}